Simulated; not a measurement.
{"formula": "NiCr2O4", "space_group": "Ima2", "property": "relaxed structure and formation energy", "method": {"name": "r²SCAN+U (U = 2.4 eV on Ni and 1 eV on Cr)", "program": "dft", "known_error": "On oxides and halides with a U in our tests, it missed measured formation enthalpies by 0.03 eV per atom and volumes by 1% on average. Its competing phases and elements may have used any of our builds. Put on one zero, their energies agreed within 0.13 meV per atom in nine of ten, but about one magnetic run in fifty ended in another state."}, "notes": ["A learned potential took the relaxation's first steps, and DFT finished it. No distortion of lower symmetry was looked for, except any that an order of spins or orbitals brings, so the crystal may be unstable against one.", "The hull is built from a list of measured and predicted phases of these elements, in the same method. Most of those were relaxed by a learned potential and then loosely by DFT, which in a few left the potential's cell as it was.", "The energies of the metals with a U, and of O₂, F₂ and Cl₂, each have a shift that is fitted to measured formation enthalpies.", "A label such as Cr1 counts that element's sites, in the structure's order.", "The formation energy is relative to Ni's fitted energy, Cr's fitted energy and O₂'s fitted energy.", "Its gap is called direct or indirect in the zone of the magnetic cell, which is twice as large as the crystal's primitive cell and folds its bands.", "In our tests on oxides, the gap in r²SCAN with a U missed measured ones by 0.5 eV on average, and was about as often too wide as too narrow.", "r²SCAN+U can choose the wrong magnetic order, or give one to a crystal that really has none.", "With a U, an order of the d orbitals can distort a crystal far more than it really does."], "caution": "Some of these results are doubtful; see the notes after them.", "structure": {"cell": {"a": 6.063, "b": 8.172, "c": 5.83}, "sites": [["Ni", "4b", 0.25, 0.1336, 0], ["Cr", "4a", 0, 0, 0.4994], ["Cr", "4b", 0.25, 0.7484, 0.2444], ["O", "4b", 0.25, 0.5045, 0.224], ["O", "4b", 0.25, 0.5085, 0.7734], ["O", "8c", 0.0291, 0.7428, 0.9958]], "relaxed_in": "r²SCAN+U (U = 2.4 eV on Ni and 1 eV on Cr)", "before_relaxation": {"source": "a measured one from the Crystallography Open Database", "space_group": "Fd-3m", "origin_choice": 2, "cell": {"a": 8.309}, "sites": [["Ni", "8a", 0.125, 0.125, 0.125], ["Cr", "16d", 0.5, 0.5, 0.5], ["O", "32e", 0.2615, 0.2615, 0.2615]]}}, "values": {"formation_energy_eV_per_atom": -2.027, "energy_above_hull_meV_per_atom": 22, "band_gap_eV": 2.33, "gap_is_direct": false, "least_direct_gap_eV": 2.36, "density_g_per_cm3": 5.21, "volume_Å3_per_atom": 10.32, "magnetic_order": "antiferromagnetic", "kind_of_order_is_decided_in_this_method": false, "net_moment_μB_per_formula_unit": 0.0, "dimensions_of_bonding": 3, "is_polar": false, "nearest_neighbours_Å": {"Cr–O": 1.97, "Ni–O": 1.97}, "neighbours": {"Ni": "4 O at 1.97 Å [NiO₄ tetrahedron, angles 106 to 118°]", "Cr1": "6 O (2 at 1.99, 2 at 2.00 and 2 at 2.01 Å) [CrO₆ octahedron, angles 82 to 98°]", "Cr2": "6 O (2 at 1.97, 3 at 1.99 and 1 at 2.00 Å) [CrO₆ octahedron, angles 84 to 95°]", "O1": "1 Ni at 1.97 Å and 3 Cr at 2.00 Å", "O2": "1 Ni at 1.97 Å and 3 Cr (1 at 1.99 and 2 at 2.01 Å)", "O3": "1 Ni at 1.97 Å and 3 Cr (1 at 1.97 and 2 at 1.99 Å)"}, "shortest_distances_of_other_pairs_Å": {"Cr–Cr": 2.91, "Ni–Cr": 3.36, "Ni–Ni": 3.48}, "lowest_mixture_of_other_formulas": [{"formula": "Cr2O3", "space_group": "R-3c", "share_of_atoms": 0.714, "formation_energy_eV_per_atom": -2.375, "structure_is_from": "the Materials Project"}, {"formula": "NiO", "space_group": "Fm-3m", "share_of_atoms": 0.286, "formation_energy_eV_per_atom": -1.234, "structure_is_from": "the Materials Project"}], "energy_above_that_mixture_meV_per_atom": 22}, "measured": ["Measured at 302 K, in space group Fd-3m: a = 8.309 Å (Ueno et al., Acta Crystallographica C, 1999; COD 2009226). The relaxed volume is 0.7% larger. The relaxed crystal is less symmetric than the measured one: its cell's shape differs by strains of up to 2.9%, and its atoms are displaced by up to 0.07 Å.", "Measured on NiCr2O4 (spinel, Fd-3m): density 5.27 g/cm³.", "Measured on NiCr2O4 (phase not stated): formation enthalpy -1374.1 kJ/mol (298 K).", "Measured on NiCr2O4 (phase not stated): formation enthalpy -342 kcal/mol, or -2.119 eV/atom (298 K).", "Measured on NiCr2O4 (phase not stated): formation enthalpy -328.42 kcal/mol, or -2.0345 eV/atom (298 K).", "Measured on NiCr2O4 (spinel, Fd-3m): optical gap 1.8 eV (ceramic, 298 K, direct-transition plot, UV-Vis absorption).", "Measured on NiCr2O4 (spinel, Fd-3m): optical gap 1.8 eV (ceramic, 298 K, UV-Vis absorption).", "Measured on NiCr2O4 (phase not stated): saturation moment per atom 0.043 μB (4.2 K, at 7400 Oe, saturation magnetisation).", "Measured on NiCr2O4 (spinel): saturation moment per atom 0.0471 μB (4.2 K, at 10 kOe).", "Measured on Cr2NiO4 (I41/amd): volume 10.22 Å³/atom (200 K, diffraction).", "Measured on Cr2NiO4 (I41/amd): volume 10.07 Å³/atom (diffraction)."], "notes_on_the_results": {"notes": ["The crystal's structure is within 0.1 Å of space group Imma.", "The crystal's relaxation began in space group Fd-3m with 14 atoms in the primitive cell, and didn't keep that symmetry.", "Through its 4 O, Ni shares corners with 12 Cr. Through its 6 O, each Cr shares edges with 6 Cr, and corners with 6 Ni.", "No other structure of this formula was found to lie lower.", "The magnetic order is undecided, since the lowest states are too close to rank with confidence.", "In rougher runs, whose k-points may differ, another magnetic order lies only 0.7 meV per Ni or Cr atom above the one that is given, and has a gap in r²SCAN+U that is about 0.5 eV narrower.", "Occupations of the d shells' natural orbitals, out of 1 for each spin, with U = 1 eV on Cr and 2.4 eV on Ni: Ni, majority 1.00 × 2, 0.99 × 3 and minority 1.00 × 2, 0.99, 0.12 × 2; Cr2, majority 0.98 × 3, 0.31 × 2 and minority 0.24 × 2, 0.09 × 3; Cr1, majority 0.98 × 3, 0.32, 0.31 and minority 0.24, 0.23, 0.09 × 2, 0.08.", "The electrons with a U may settle in several states, and this is the lowest that a search found in this cell. The orbitals with a U have less symmetry than the starting structure, and the atoms were free to follow."]}, "run_times": {"relaxation_and_ground_state": ["r²SCAN+U single point (14 atoms, 4×4×4 k-mesh, spin-polarised): 13 s on 4 vCPUs (Intel Xeon).", "r²SCAN+U search for the lowest filling of the orbitals, 3 runs (spin-polarised, light settings): from 2.5 min (28 atoms, 8 k-points) to 5.0 min (14 atoms, 16 k-points) on 4 vCPUs (Intel Xeon), summing to 11 min.", "r²SCAN+U single point, 33 runs: from 10 s (14 atoms, 4×4×4 k-mesh, light settings) to 78 s (28 atoms, 36 k-points, spin-polarised, light settings) on 4 vCPUs, summing to 18 min.", "r²SCAN+U single point, 4 runs (28 atoms, spin-polarised): from 13 s (36 k-points, light settings) to 33 s (144 k-points) on 16 vCPUs (AMD EPYC), summing to 86 s.", "r²SCAN+U relaxation (14 atoms, 4×4×4 k-mesh, spin-polarised, 6 steps): 36 s on 4 vCPUs (Intel Xeon).", "r²SCAN+U relaxation, 6 runs (spin-polarised): from 17 s (14 atoms, 300 k-points, 2 steps) to 82 s (28 atoms, 36 k-points, 10 steps) on 16 vCPUs, summing to 4.5 min.", "r²SCAN+U single point with band energies, 2 runs (28 atoms, 144 k-points, spin-polarised): 41 s (bands at 23 k-points) and 75 s (bands at 73 k-points) on 16 vCPUs.", "Together these used 4.0 vCPU-hours."]}}